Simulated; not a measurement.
{"formula": "La2CuO4", "space_group": "I4/mmm", "property": "thermal expansion", "method": {"name": "the quasi-harmonic approximation to first order (Grüneisen's relation), by finite displacements in r²SCAN", "program": "The DFT code for the forces and stresses, with our own scripts for the phonons and their sums", "known_error": "In our test of r²SCAN on 31 insulators without moments, mostly simple and all bonded in three dimensions, the mean coefficient near 300 K was typically 9% from the measured one, and nine in ten were within 20%, while the seven whose axes were compared, all uniaxial, were typically 1 × 10⁻⁶/K off along an axis and 4 at worst, which a crystal that expands more may exceed."}, "notes": ["The phonons are frozen waves at 8 special wavevectors, in supercells of up to 42 atoms, with the crystal pulled and pushed by up to 0.8%.", "The modes and the stiffness are kept as at 0 K, so above 300 K a real crystal's coefficient usually rises further than these do.", "The full quasi-harmonic approximation, which lets the crystal soften as it swells, tends to overshoot in insulators. Here the full approximation takes each frequency as a straight line in the strain. In our test on seven cubic crystals, a fifth to a third of its rise over the first-order value came from that simplification.", "The listed modes are at the volume of 0 K, and their Grüneisen parameters are for pressure from all sides. A single mode's is less sure than a group's, above all at a low frequency.", "Left out are defects, melting and other changes of phase, and any anharmonicity beyond the modes' shift with strain.", "The spins are held in their order of 0 K at every temperature, so the change of volume as that order is lost, as in Invar, is left out too, as is their heat capacity.", "Heat's excitation of an ion's low-lying d or f levels isn't calculated, so where such levels are unequally filled the axes can be far off.", "A mean coefficient is over the directions, and at one temperature unless a range is named. The bulk moduli are Reuss's bound. Those at 0 and 300 K are the static lattice's at those temperatures' volumes, so they have only the softening that comes from swelling. The modes are grouped by frequency, and their Grüneisen parameters are weighted by heat capacity. Those, the thermal pressures and any compliances are at the volume of 0 K with zero-point motion, and the mean coefficient is the thermal pressure over three times the modulus there.", "Wavevectors q are in the reciprocal axes of the conventional cell.", "The remaining notes are on the crystal's structure and ground state.", "r²SCAN can choose the wrong magnetic order, or give one to a crystal that really has none."], "caution": "Some of these results are doubtful; see the notes after them.", "structure": {"cell": {"a": 3.993, "c": 12.612}, "sites": [["La", "4e", 0, 0, 0.3517], ["Cu", "2a", 0, 0, 0], ["O", "4c", 0, 0.5, 0], ["O", "4d", 0, 0.5, 0.25]], "relaxed_in": "r²SCAN", "starting_structure": "a calculated one from the Materials Project"}, "values": {"mean_linear_expansion_at_300_K_1e-6_per_K": 11.3, "expansion_by_axis_at_300_K_1e-6_per_K": {"a": 10.2, "b": 10.2, "c": 13.6}, "thermal_pressure_by_axis_at_300_K_MPa_per_K": {"a": 4.7, "b": 4.7, "c": 4.4}, "compliances_at_0_K_per_TPa": {"S11 + S12": 3.09, "S13": -0.99, "S33": 5.24}, "mean_linear_expansion_by_temperature_1e-6_per_K": {"100 K": 5.7, "200 K": 9.8, "300 K": 11.3, "400 K": 12.0, "500 K": 12.3, "700 K": 12.6, "1000 K": 12.8, "1300 K": null}, "mean_linear_expansion_from_300_to_1000_K_1e-6_per_K": 12.4, "fully_quasi_harmonic_expansion_at_300_K_1e-6_per_K": 12.1, "mean_gruneisen_parameter_at_300_K": 1.85, "mean_frequency_by_third_of_the_modes_cm-1": {"lowest": 125, "middle": 250, "highest": 422}, "gruneisen_parameter_by_third_of_the_modes": {"lowest": 1.8, "middle": 2.1, "highest": 1.5}, "part_of_mean_expansion_by_third_of_the_modes_1e-6_per_K": {"lowest": 4.2, "middle": 4.5, "highest": 2.6}, "thermal_pressure_at_300_K_MPa_per_K": 4.6, "zero_point_swelling_percent_of_volume": 0.69, "volume_at_300_K_Å3_per_atom": 14.56, "density_at_300_K_g_per_cm3": 6.61, "static_bulk_modulus_GPa": 138, "bulk_modulus_at_0_K_GPa": 134, "bulk_modulus_at_300_K_GPa": 131, "heat_capacity_at_constant_pressure_at_300_K_J_per_K_mol_atoms": 21.8, "specific_heat_at_300_K_J_per_g_K": 0.376, "calculated_wavevectors": [{"at": "q = (1/6, 1/6, 0)", "percent_of_zone": 7.4, "modes_as_cm-1_and_gruneisen_parameter": [[49, 2.6], [54, 1.4], [114, 1.3], [118, 0.8], [141, 3.2], [142, 1.9], [143, 2.5], [160, 1.6], [212, 1.73], [249, 2.47], [254, 1.85], [259, 2.44], [287, 2.22], [307, 1.71], [328, 1.64], [367, 2.72], [421, 1.18], [425, 1.05], [449, 1.64], [506, 0.98], [515, 1.23]]}, {"at": "q = (1/6, 1/6, 2/3)", "percent_of_zone": 14.8, "modes_as_cm-1_and_gruneisen_parameter": [[66, 2.2], [83, 1.0], [99, 1.5], [114, 2.4], [131, 1.5], [148, 1.8], [161, 2.8], [164, 1.8], [197, 1.53], [198, 3.02], [264, 2.57], [281, 1.82], [291, 2.13], [316, 1.72], [329, 1.58], [365, 2.77], [421, 1.18], [427, 1.15], [459, 1.43], [485, 1.26], [522, 1.05]]}, {"at": "q = (1/2, 1/6, 1/3)", "percent_of_zone": 29.6, "modes_as_cm-1_and_gruneisen_parameter": [[95, 1.6], [110, 1.4], [117, 1.9], [124, 2.0], [149, 0.8], [175, 1.44], [185, 2.18], [202, 3.34], [206, 2.0], [223, 2.25], [256, 2.06], [272, 1.67], [308, 1.65], [320, 3.28], [343, 1.33], [347, 1.5], [350, 1.39], [369, 1.37], [458, 1.76], [514, 0.93], [526, 0.98]]}, {"at": "q = (1/2, 1/6, 0)", "percent_of_zone": 14.8, "modes_as_cm-1_and_gruneisen_parameter": [[89, 1.9], [115, 1.3], [117, 1.9], [125, 2.0], [148, 0.7], [179, 1.36], [180, 2.24], [202, 3.43], [212, 1.39], [216, 2.87], [256, 2.05], [276, 1.64], [305, 1.69], [320, 3.22], [343, 1.44], [346, 1.51], [351, 1.3], [368, 1.38], [459, 1.77], [513, 0.93], [527, 0.98]]}, {"at": "q = (1/6, 1/6, 1/3)", "percent_of_zone": 14.8, "modes_as_cm-1_and_gruneisen_parameter": [[57, 1.7], [63, 1.8], [106, 1.2], [123, 1.3], [128, 2.5], [146, 2.1], [153, 2.7], [161, 1.6], [208, 1.69], [229, 2.56], [261, 2.54], [263, 1.86], [290, 2.23], [316, 1.62], [325, 1.66], [366, 2.74], [421, 1.19], [426, 1.09], [451, 1.58], [498, 1.13], [519, 1.11]]}, {"at": "q = (1/6, 1/6, 1)", "percent_of_zone": 7.4, "modes_as_cm-1_and_gruneisen_parameter": [[72, 2.6], [89, 0.6], [99, 1.7], [107, 2.2], [137, 1.5], [146, 1.9], [167, 2.4], [168, 1.9], [182, 3.64], [189, 1.3], [266, 2.6], [290, 2.05], [294, 1.73], [307, 1.81], [334, 1.56], [365, 2.79], [421, 1.18], [428, 1.18], [470, 1.01], [472, 1.66], [523, 1.03]]}, {"at": "q = (1/2, 1/2, 1/3)", "percent_of_zone": 7.4, "modes_as_cm-1_and_gruneisen_parameter": [[117, 2.4], [123, 1.6], [126, 1.7], [131, 8.9], [148, 2.3], [180, 0.0], [189, 2.29], [191, 1.68], [235, 2.27], [246, 1.93], [259, 1.41], [262, 1.4], [265, 2.55], [273, 2.22], [281, 3.33], [297, 1.64], [304, 1.59], [369, 1.23], [471, 1.58], [547, 0.88], [559, 0.93]]}, {"at": "q = (1/2, 1/2, 0)", "percent_of_zone": 3.7, "modes_as_cm-1_and_gruneisen_parameter": [[114, 2.8], [126, 1.2], [126, 1.7], [131, 8.9], [148, 2.3], [180, 0.0], [189, 2.57], [192, 1.32], [230, 2.5], [252, 1.64], [257, 1.56], [263, 1.4], [268, 2.76], [269, 2.11], [281, 3.22], [293, 1.67], [306, 1.58], [369, 1.23], [471, 1.57], [547, 0.88], [559, 0.93]]}]}, "measured": ["Measured on La2CuO4 (orthorhombic, Cmce): bulk modulus 112.5 GPa (single crystal, 297 K, from single-crystal elastic constants, resonant ultrasound).", "Measured on La2CuO4 (orthorhombic, Cmce): bulk modulus 150 GPa (powder, energy-dispersive synchrotron X-ray diffraction).", "Measured on La2CuO4 (orthorhombic, Cmce): bulk modulus 135 GPa (powder, neutron diffraction).", "Measured on La2CuO4 (Cmce): density 7.03 g/cm³ (single crystal, annealed in N2).", "Measured on La2CuO4 (Cmce): linear thermal expansion coefficient 13.8 10⁻⁶/K (293 to 1273 K, mean value).", "Measured on La2CuO4 (Cmce): volume 13.58 Å³/atom (diffraction).", "Measured on La2CuO4 (Cmce): volume 13.63 Å³/atom (diffraction)."], "ground_state": {"method": "r²SCAN", "program": "dft", "energy_above_hull_meV_per_atom": 0, "magnetic_order": "antiferromagnetic"}, "notes_on_the_results": {"notes": ["As a check, a set that samples the zone more coarsely (3 special wavevectors, in supercells of up to 28 atoms) gives a mean coefficient of 11.9 × 10⁻⁶/K and a mean Grüneisen parameter of 1.95, both at 300 K. Along an axis the two sets' coefficients differ by up to 1.0 × 10⁻⁶/K. Both sets were chosen by the learned potential PET-OMat, which gives 12.4 × 10⁻⁶/K for the mean coefficient at 300 K, on a structure that the potential relaxed and DFT didn't.", "By 1300 K its length along an axis has changed by over 1.7%, beyond which this first-order theory isn't trusted. At face value, and if the crystal stays solid, its mean coefficient is 12.8 × 10⁻⁶/K at 1300 K, which isn't counted as a result.", "In the coarser set of wavevectors, the Grüneisen parameters of the groups of modes differ by up to 0.31, and their mean frequencies by up to 2%.", "Modes with a negative Grüneisen parameter cancel under 1% of what the rest adds to the mean coefficient. In the coarser set that share is 0%.", "In DFT the crystal has no imaginary mode at the wavevectors that were calculated for these numbers, near the volume that zero-point motion gives it. It is stable throughout the zone in the learned potential PET-OMat, on a structure that the potential relaxed and DFT didn't.", "A separate calculation of its harmonic spectrum, by frozen waves, found no imaginary mode at its own wavevectors.", "The remaining notes are on the crystal's structure and ground state.", "Without a U, the gap in r²SCAN of a compound with moments on an open d shell can be several times too narrow."]}, "run_times": {"this_property": ["The learned potential PET-OMat, relaxation, and quasi-harmonic phonons in supercells (7-atom unit cell): 67 s on 4 vCPUs (AMD EPYC).", "r²SCAN single point (14 atoms, 256 k-points, spin-polarised): 8 s on 16 vCPUs (AMD EPYC).", "r²SCAN single point, 245 runs (spin-polarised): from 10 s (14 atoms, 256 k-points) to 8.5 min (42 atoms, 120 k-points) on 16 vCPUs, summing to 17 h.", "Together these used 265 vCPU-hours."]}}